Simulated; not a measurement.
{"title": "The residual resistivity of Mo (bcc) with Pt on sites of Mo, 3.0 for each 100 of all its sites", "composition, at.%": {"Mo": 97.0, "Pt": 3.0}, "the perfect crystal": "Mo (bcc), Im-3m (229)", "series": ["The residual resistivity of Mo (bcc) with Pt on sites of Mo", "The residual resistivity of Mo (bcc) with defects, about 3 for each 100 of all the crystal's sites", "The residual resistivity of metals with Pt on sites of the host, about 3 for each 100 of all the crystal's sites"], "method": "The Kubo–Greenwood formula, summed by our own script on the levels and velocities of plane-wave PAW DFT in VASP 6.6.1, in r²SCAN, PBEsol and LDA, all on structures that PBEsol relaxed at 400 eV on 2×2×2 k-points. Each method has one self-consistent run on each cell, on 8 other inequivalent k-points, at 400 eV, with a Gaussian smearing of 0.1 eV and the PBE PAW datasets Mo and Pt. The runs have no spin, and no moments were tried. A periodic cell conducts perfectly by itself, so each one's conductivity, as a mean over directions, was summed with an added scattering rate η of 0.1 to 0.5 eV (a Lorentzian's half width), and fitted to 1/(ρ + aη) + cη. The result is the cells' mean ρ, and the extrapolation is our own. The atoms are at rest, so it leaves out phonons, as well as grain boundaries, surfaces, spin–orbit coupling and localisation beyond the cell.", "structures found by": "Three supercells of different shapes each had 200 Mo sites. In each, 6 random Mo atoms were replaced by Pt. Each cell was shaken and relaxed on the learned potential PET-MAD, and PBEsol then relaxed its atoms and its cell. The disorder is frozen in, and wasn't annealed. We didn't calculate whether the crystal would hold so much, or would hold it in this form, so a real film may instead have other defects, clusters or a second phase.", "our tests": "We compared about 680 of our results with about 3 defects for each 100 sites, in PBEsol, with the dilute limit by another method and program, which they needn't match exactly. In hosts with ample carriers, about 530 defects with no spin gave a median of 0.99 times that limit, with four fifths between 0.78 and 1.22 times, and all between 0.3 and 2.5. Another 70 weak scatterers, whose limit is under 5 µΩ·cm, gave 0.8 to 2.3 times, and 34 that were run with spin 0.2 to 1.9. In semimetals and other hosts with few carriers, 46 gave 0.1 to 3.3 times. That leaves out the cases that we call unresolved and ten whose guests lay in another place, and no larger amount was compared. The functionals share these errors, so their spread is no bound on them.", "lab check": "This method narrowly passed its lab check on crystals. r²SCAN (or PBEsol, for three with moments) was off by a factor of 1.32 on average, where our limit for passing is 1.35, against the measured residual resistivities of 21 crystals with 2 to 26% of vacancies or solutes. It gave 0.6 to 1.3 times the measured value, but 3.5 times for one nitride whose perfect crystal is unstable. It put in the right order all ten pairs that differ only in amount, and whose measured values differ by over 20%. None had interstitials or exchanged atoms, and none was of NiAl, TiN, Ru, Mo, Rh or Ir.", "results": {"r²SCAN": {"the residual resistivity, in µΩ·cm": 19.3, "the same from each cell alone, µΩ·cm": [19.6, 18.6, 19.6], "the same from η of 0.2 to 0.6 eV, µΩ·cm": 20.4, "the same for the perfect crystal, which should give zero, µΩ·cm": 0.1, "states at the Fermi level, per eV and atom": 0.6, "the perfect crystal's states there": 0.52}, "PBEsol": {"the residual resistivity, in µΩ·cm": 19.3, "the same from each cell alone, µΩ·cm": [19.3, 18.3, 20.3], "the same from η of 0.2 to 0.6 eV, µΩ·cm": 20.4, "the same for the perfect crystal, which should give zero, µΩ·cm": 0.1, "states at the Fermi level, per eV and atom": 0.65, "the perfect crystal's states there": 0.57}, "LDA": {"the residual resistivity, in µΩ·cm": 19.3, "the same from each cell alone, µΩ·cm": [19.6, 17.8, 20.5], "the same from η of 0.2 to 0.6 eV, µΩ·cm": 20.3, "the same for the perfect crystal, which should give zero, µΩ·cm": 0.1, "states at the Fermi level, per eV and atom": 0.66, "the perfect crystal's states there": 0.57}}, "the methods' range, as % of their mean": 0, "the resistivity over the number of defects for each 100 of all the sites, µΩ·cm": {"r²SCAN": 6.4, "PBEsol": 6.4, "LDA": 6.4}, "each element's rough share of the states at the Fermi level within the atoms' spheres, in r²SCAN, %": {"Mo": 95, "Pt": 5}, "the relaxed cells, in PBEsol": {"density, g/cm³": 10.8, "the perfect crystal's density, g/cm³": 10.5, "swelling over the perfect crystal with as many sites, % by volume (unsure by 0.5 points or more)": -0.1, "the largest principal strain of any cell against the perfect crystal, at equal volumes, % (unsure by up to 2 points)": 0.1, "rms move of the atoms from their sites, Å": 0.04, "shortest and typical distance from an atom of the first element to the nearest of the second, Å": {"Pt–Pt": [2.86, 5.26], "Pt–Mo": [2.65, 2.74], "Mo–Mo": [2.59, 2.68]}}, "the first cell": {"vectors, Å": [[-3.132, -6.245, -12.488], [3.131, -12.478, 6.238], [-14.047, -1.554, 4.668]], "atoms, Å": [["Mo", -9.41, -18.74, -3.11], ["Mo", -7.81, -17.2, -4.72], ["Mo", -6.25, -15.61, -6.25], ["Mo", -6.2, -18.7, -3.1], ["Mo", -4.68, -17.17, -4.69], ["Mo", -3.13, -15.61, -6.25], ["Mo", -1.56, -14.05, -7.81], ["Mo", -1.56, -17.16, -4.69], ["Mo", -14.05, -14.04, -4.69], ["Mo", -12.5, -12.47, -6.25], ["Mo", -14.06, -17.16, -1.58], ["Mo", -12.49, -15.6, -3.14], ["Mo", -10.93, -14.04, -4.7], ["Mo", -9.39, -12.53, -6.27], ["Mo", -7.8, -10.93, -7.74], ["Mo", -6.27, -9.37, -9.37], ["Mo", -4.72, -7.8, -10.92], ["Mo", -12.5, -18.71, -0.01], ["Mo", -10.97, -17.17, -1.6], ["Mo", -9.37, -15.62, -3.09], ["Mo", -7.81, -14.02, -4.7], ["Mo", -6.21, -12.53, -6.27], ["Mo", -4.69, -10.92, -7.8], ["Mo", -3.13, -9.36, -9.36], ["Mo", -7.77, -17.19, -1.61], ["Mo", -6.24, -15.6, -3.14], ["Mo", -4.68, -14.05, -4.69], ["Mo", -3.12, -12.48, -6.25], ["Mo", -1.57, -10.92, -7.82], ["Mo", -4.67, -17.15, -1.56], ["Mo", -3.13, -15.6, -3.13], ["Mo", -1.54, -14.04, -4.69], ["Mo", 0.0, -15.6, -3.13], ["Mo", -15.62, -9.36, -6.25], ["Mo", -14.09, -7.75, -7.79], ["Mo", -14.03, -10.91, -4.68], ["Mo", -12.48, -9.32, -6.31], ["Mo", -10.91, -7.76, -7.88], ["Mo", -14.05, -14.04, -1.57], ["Mo", -12.5, -12.47, -3.15], ["Mo", -10.87, -10.92, -4.7], ["Mo", -9.4, -9.32, -6.28], ["Mo", -7.81, -7.8, -7.81], ["Mo", -6.25, -6.25, -9.37], ["Mo", -12.44, -15.59, -0.01], ["Mo", -10.97, -14.01, -1.6], ["Mo", -9.4, -12.52, -3.1], ["Mo", -6.21, -9.33, -6.28], ["Mo", -4.68, -7.8, -7.82], ["Mo", -3.13, -6.24, -9.37], ["Mo", -10.96, -17.19, 1.57], ["Mo", -7.77, -14.02, -1.62], ["Mo", -6.2, -12.5, -3.11], ["Mo", -4.74, -10.92, -4.67], ["Mo", -3.12, -9.37, -6.25], ["Mo", -15.61, -9.36, -3.14], ["Mo", -7.77, -17.19, 1.57], ["Mo", -6.29, -15.6, -0.01], ["Mo", -4.67, -14.05, -1.55], ["Mo", -3.12, -12.48, -3.13], ["Mo", -1.58, -10.92, -4.69], ["Mo", -3.13, -15.6, 0.0], ["Mo", -1.55, -14.05, -1.58], ["Mo", -0.01, -12.48, -3.13], ["Mo", 0.0, -15.6, 0.0], ["Mo", -14.05, -7.8, -4.71], ["Mo", -12.49, -6.18, -6.25], ["Mo", -14.05, -10.92, -1.58], ["Mo", -12.49, -9.36, -3.16], ["Mo", -10.94, -7.79, -4.73], ["Mo", -9.36, -6.23, -6.24], ["Mo", -12.49, -12.47, -0.02], ["Mo", -10.92, -10.92, -1.58], ["Mo", -9.4, -9.32, -3.11], ["Mo", -7.81, -7.84, -4.69], ["Mo", -6.25, -6.24, -6.25], ["Mo", -4.69, -4.68, -7.81], ["Mo", -12.49, -15.58, 3.11], ["Mo", -10.96, -14.0, 1.58], ["Mo", -9.36, -12.53, -0.01], ["Mo", -7.81, -10.92, -1.64], ["Mo", -6.2, -9.33, -3.1], ["Mo", -4.68, -7.79, -4.69], ["Mo", -3.13, -6.24, -6.24], ["Mo", -9.36, -15.59, 3.05], ["Mo", -7.76, -14.0, 1.58], ["Mo", -6.28, -12.51, -0.04], ["Mo", -4.68, -10.92, -1.51], ["Mo", -3.12, -9.36, -3.13], ["Mo", -1.57, -7.81, -4.7], ["Mo", -6.23, -15.59, 3.13], ["Mo", -4.67, -13.98, 1.57], ["Mo", -3.09, -12.51, -0.04], ["Mo", -1.56, -10.92, -1.57], ["Mo", -14.04, -10.92, 1.54], ["Mo", -1.55, -14.04, 1.55], ["Mo", 0.01, -12.48, -0.01], ["Mo", 1.55, -14.03, 1.55], ["Mo", -15.63, -6.24, -3.13], ["Mo", -14.05, -7.8, -1.59], ["Mo", -12.49, -6.24, -3.12], ["Mo", -12.48, -9.36, -0.03], ["Mo", -10.94, -7.79, -1.58], ["Mo", -9.36, -6.24, -3.13], ["Mo", -7.8, -4.67, -4.69], ["Mo", -12.49, -12.44, 3.11], ["Mo", -10.9, -10.91, 1.54], ["Mo", -9.35, -9.39, -0.03], ["Mo", -7.82, -7.79, -1.58], ["Mo", -6.24, -6.24, -3.13], ["Mo", -4.69, -4.68, -4.69], ["Mo", -10.92, -14.03, 4.66], ["Mo", -9.36, -12.46, 3.1], ["Mo", -7.75, -10.91, 1.52], ["Mo", -6.28, -9.32, -0.04], ["Mo", -4.67, -7.79, -1.56], ["Mo", -3.12, -6.24, -3.12], ["Mo", -1.57, -4.68, -4.69], ["Mo", -9.36, -15.59, 6.19], ["Mo", -7.81, -14.05, 4.67], ["Mo", -6.26, -12.5, 3.16], ["Mo", -3.09, -9.32, -0.05], ["Mo", -1.55, -7.79, -1.58], ["Mo", -4.67, -14.04, 4.73], ["Mo", -3.08, -12.52, 3.16], ["Mo", -1.61, -10.92, 1.55], ["Mo", 0.0, -9.36, 0.0], ["Mo", -1.54, -14.05, 4.69], ["Mo", 0.01, -12.48, 3.12], ["Mo", 1.54, -10.92, 1.56], ["Mo", -14.05, -4.67, -1.58], ["Mo", -14.08, -7.83, 1.51], ["Mo", -12.5, -6.25, 0.02], ["Mo", -10.94, -4.68, -1.61], ["Mo", -12.48, -9.29, 3.1], ["Mo", -10.88, -7.82, 1.51], ["Mo", -9.36, -6.25, -0.02], ["Mo", -7.81, -4.68, -1.57], ["Mo", -6.24, -3.12, -3.12], ["Mo", -10.93, -10.91, 4.66], ["Mo", -9.37, -9.33, 3.1], ["Mo", -7.81, -7.77, 1.55], ["Mo", -6.23, -6.25, -0.01], ["Mo", -4.65, -4.69, -1.57], ["Mo", -3.12, -3.12, -3.12], ["Mo", -10.9, -14.04, 7.78], ["Mo", -9.37, -12.47, 6.22], ["Mo", -7.82, -10.9, 4.65], ["Mo", -6.27, -9.33, 3.15], ["Mo", -4.68, -7.86, 1.56], ["Mo", -3.12, -6.23, 0.0], ["Mo", -1.49, -4.68, -1.56], ["Mo", -7.77, -14.01, 7.76], ["Mo", -6.29, -12.45, 6.21], ["Mo", -4.68, -10.92, 4.62], ["Mo", -3.09, -9.33, 3.15], ["Mo", -1.57, -7.81, 1.56], ["Mo", -0.03, -6.27, 0.03], ["Mo", -3.08, -12.45, 6.21], ["Mo", -1.54, -10.91, 4.67], ["Mo", 0.01, -9.36, 3.12], ["Mo", 0.01, -12.49, 6.24], ["Mo", 1.57, -10.92, 4.67], ["Mo", -14.07, -4.64, 1.51], ["Mo", -10.93, -4.67, 1.4], ["Mo", -9.39, -3.14, 0.0], ["Mo", -12.48, -9.36, 6.23], ["Mo", -10.89, -7.82, 4.7], ["Mo", -9.43, -6.17, 3.11], ["Mo", -7.78, -4.65, 1.52], ["Mo", -6.21, -3.17, -0.03], ["Mo", -10.92, -10.92, 7.79], ["Mo", -9.35, -9.36, 6.24], ["Mo", -7.82, -7.79, 4.67], ["Mo", -6.26, -6.24, 3.11], ["Mo", -4.68, -4.71, 1.58], ["Mo", -3.12, -3.12, 0.0], ["Mo", -1.54, -1.56, -1.56], ["Mo", -9.37, -12.51, 9.33], ["Mo", -7.8, -10.91, 7.79], ["Mo", -6.23, -9.36, 6.26], ["Mo", -4.68, -7.8, 4.68], ["Mo", -3.13, -6.24, 3.12], ["Mo", -1.57, -4.68, 1.57], ["Mo", -0.02, -3.08, 0.03], ["Mo", -1.54, -7.8, 4.68], ["Mo", 0.0, -6.24, 3.12], ["Mo", -12.42, -3.18, 3.11], ["Mo", -12.51, -6.25, 6.2], ["Mo", -10.94, -4.69, 4.8], ["Mo", -7.75, -4.71, 4.7], ["Mo", -6.26, -3.17, 3.15], ["Mo", -4.73, -1.57, 1.56], ["Mo", -14.04, -1.56, 4.67], ["Pt", -7.81, -10.92, -4.7], ["Pt", -9.36, -15.58, -0.02], ["Pt", -4.67, -10.92, 1.55], ["Pt", -12.48, -6.23, 3.1], ["Pt", -9.45, -3.2, 3.18], ["Pt", -7.77, -1.52, 1.54]]}, "run_times": ["relaxations with the learned potential PET-MAD, and not DFT, 4 runs (200 atoms): 20 to 41 s each on 4 vCPUs (AMD EPYC).", "PBEsol relaxation, in VASP, 8 runs (200 atoms): 509 to 3,421 s each on 32 vCPUs (AMD EPYC, Intel Xeon).", "r²SCAN single point with optical matrix elements, in VASP, 6 runs (200 atoms): 2,181 to 5,354 s each on 32 vCPUs (AMD EPYC, Intel Xeon).", "PBEsol single point with optical matrix elements, in VASP, 6 runs (200 atoms): 1,168 to 4,172 s each on 32 vCPUs (AMD EPYC).", "LDA single point with optical matrix elements, in VASP, 6 runs (200 atoms): 1,130 to 3,543 s each on 32 vCPUs (AMD EPYC)."]}